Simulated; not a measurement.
{"property": "migration barrier, by several methods", "host": "HfO2", "host_structure": "polar orthorhombic", "defect": "interstitial Al", "charge": 1, "unpaired_electrons": 0, "definition": "The highest point of the lowest path that was found on which the guest can travel without end in at least one direction, counted from the defect's lowest form (a form is a relaxed local minimum), at a fixed charge and spin. As for diffusion in equilibrium, the path needn't pass through that form, though a guest that starts there has to get out of it first. The guest may take a host atom's site while that atom stays beside it (within 3.3 Å for the lowest form, unless the path has a lower one, and about 4.7 Å on the way, or 0.3 Å more in the larger cell). It leaves out the energy to form the defect, and any trapping at others. That path is r²SCAN's, for travel along [0 0 1]. A rough first look in r²SCAN tried the charges +3 and +1. This one was taken as the lowest of those over part of the gap. It needn't be the stable one at a given Fermi level.", "in_every_method": "The structures are r²SCAN's, in fixed supercells on the host's r²SCAN lattice, and the other methods' values are at those. A method shares the doubts of those that it builds on. There is no zero-point, thermal or spin–orbit term, and the two functionals have no added dispersion term. The values are for supercells with no spin polarisation, and a state with opposite moments on two parts of the defect can be lower. A charged cell has a uniform background, and no correction, which would nearly cancel in a barrier.", "check_against_measurements": "The only measured barriers of interstitials in oxides were of H, Li and He in TiO₂, SnO₂ and In₂O₃. The methods agreed far better with each other than with those. The search can miss a lower form or path, which no later method would mend, and a measured barrier can include trapping or be along a harder direction.", "methods": [{"method": "r²SCAN", "program": "dft", "how": "Plane-wave PAW DFT, on the host's r²SCAN lattice, with the supercell fixed and all atoms free. Forms were relaxed from many starts and joined by climbing-image elastic bands, in r²SCAN at 420 eV, in 96 sites with one mean-value k-point. The search then went on from its low forms and hops in 288 sites with the Γ point. In all it took 197 relaxations and 183 bands in r²SCAN. r²SCAN's barrier is from single points on the deciding structures, at 520 eV with one mean-value k-point. Those runs were made earlier, and aren't among the times below.", "known_error": "It missed 5 measured barriers in oxides by 0.42 eV on average (at worst 1.16 too low).", "barrier_eV": 2.13}, {"method": "HSE06", "program": "dft", "how": "r²SCAN's value, plus the change from r²SCAN to HSE06 in self-consistent single points, in 96 sites at 520 eV with one mean-value k-point.", "known_error": "It missed 5 measured barriers in oxides by 0.44 eV on average (at worst 1.17 too low).", "barrier_eV": 2.29}, {"method": "RPA+ on r²SCAN's orbitals", "program": "dft", "how": "r²SCAN's value, plus the change from r²SCAN to exact exchange with random-phase correlation and a local short-range correction, evaluated once on r²SCAN's orbitals. That is for the whole cell of 96 sites at 500 eV, without the cores' correlation, at the one k-point (½, ½, 0).", "known_error": "It missed 5 measured barriers in oxides by 0.47 eV on average (at worst 1.16 too low). Another k-point moved its change by up to 0.24 eV in a test with a small gap, and by 0.03 or less in four others.", "barrier_eV": 2.1, "each_run_with_its_scf": ["80.8 minutes on 60 vCPUs, with 38 GiB", "67.9 minutes on 60 vCPUs, with 38 GiB"]}, {"method": "RPA+ on HSE06's orbitals", "program": "dft", "how": "HSE06's value, plus the change from HSE06 to exact exchange with random-phase correlation and a local short-range correction, evaluated once on HSE06's orbitals. That is for the whole cell of 96 sites at 500 eV, without the cores' correlation, at the one k-point (½, ½, 0).", "known_error": "It missed 5 measured barriers in oxides by 0.47 eV on average (at worst 1.16 too low). Other k-points moved its change by up to 0.05 eV in five hops in Si and Ge.", "barrier_eV": 2.12, "each_run_with_its_scf": ["66.6 minutes on 60 vCPUs, with 60 GiB", "68.3 minutes on 60 vCPUs, with 60 GiB"]}, {"method": "CCSD(T) embedded in RPA+", "program": "dft", "how": "The value in RPA+ on HSE06's orbitals, plus the change when coupled cluster with singles, doubles and perturbative triples replaces it for 48 electrons on and around 1 Al and 6 O, in the same cell and at the same k-point. It keeps about 8 to 11 virtual natural orbitals for each occupied one, with an MP2 correction for more. The rest of the crystal stays in RPA+.", "known_error": "It missed 5 measured barriers in oxides by 0.46 eV on average (at worst 1.13 too low). A larger region or more virtual orbitals moved it by up to 0.03 eV in five simple closed-shell hops.", "doubts": ["Some of these results are doubtful; see the notes after them."], "barrier_eV": 2.13, "each_run_with_its_scf_and_rpa": ["203.7 minutes on 60 vCPUs, with 60 GiB", "192.6 minutes on 60 vCPUs, with 60 GiB"], "notes_on_the_results": {"doubts": ["The region's orbitals weren't clearly set apart from the rest in both structures, so the two regions may not be alike."]}}], "warnings_in_those_runs": {"correlation_precision": "With these settings, the correlated method runs partly below double precision."}, "structures": {"about": "r²SCAN's places in the smaller cell, in Å, of the atoms near the change, at the minimum and then at the saddle, where like atoms are paired by nearness. The saddle needn't lie beside the minimum, so the arrows needn't show a single hop, and an atom's periodic image may be nearer to the guest than the place that is shown. A star marks CCSD(T)'s region.", "unit_cell_ang": [[5.246, 0.0, 0.0], [0.0, 5.03, 0.0], [0.0, 0.0, 5.059]], "supercell_ang": [[10.493, 0.0, 0.0], [5.246, 10.061, 0.0], [5.246, 0.0, 10.118]], "atoms": ["Al* 0.00 0.00 0.00 → 0.46 0.14 1.01", "O* 0.08 1.19 1.51 → -0.04 1.50 1.99", "O* 0.94 -1.33 1.12 → 1.07 -1.52 0.92", "O* -1.21 0.83 -1.02 → -1.10 0.51 -0.56", "O* 1.33 1.19 -0.68 → 1.29 1.11 -0.35", "O* 0.65 -1.20 -1.32 → 0.75 -1.40 -1.45", "O* 2.84 0.56 1.72 → 2.54 0.46 1.80", "Hf -0.85 -0.54 2.43 → -1.29 -0.33 2.77", "Hf 2.58 -0.45 -0.10 → 2.54 -0.57 -0.32", "Hf -0.45 2.59 -0.15 → -0.48 2.44 -0.10", "Hf -0.45 -2.71 -0.05 → -0.40 -2.77 -0.10", "Hf -2.88 -0.44 0.00 → -3.00 -0.44 -0.10", "Hf -0.76 -0.41 -2.80 → -0.70 -0.46 -2.65", "O -1.91 -1.74 -1.41 → -1.90 -1.79 -1.37", "Hf 1.89 2.24 2.37 → 1.91 2.32 2.46", "O 0.64 -1.43 3.66 → 0.62 -1.39 3.62", "O -1.93 -2.08 1.29 → -1.85 -1.82 1.21", "O -2.53 0.54 1.80 → -2.63 0.66 1.68"]}, "run_times": ["r²SCAN single point, in the DFT code, 2 runs (97 atoms): 16 to 20 s each on 16 vCPUs (AMD EPYC).", "HSE06 single point, in the DFT code, 2 runs (97 atoms): 102 to 111 s each on 16 vCPUs (AMD EPYC).", "RPA+ single point on r²SCAN's orbitals, in the DFT code, 2 runs (97 atoms): 4,076 to 4,848 s each on 60 vCPUs (Intel Xeon).", "RPA+ single point on HSE06's orbitals, in the DFT code, 2 runs (97 atoms): 3,996 to 4,100 s each on 60 vCPUs (Intel Xeon).", "CCSD(T) within RPA+ single point on HSE06's orbitals, in the DFT code, 3 runs (97 atoms): 9,713 to 12,225 s each on 60 vCPUs (Intel Xeon)."]}